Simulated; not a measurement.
{"formula": "MgSb2O4", "space_group": "P4_2/mbc", "property": "point defect", "of": {"defect": "Pm on Sb's site"}, "method": {"name": "HSE06 supercell at one k-point, with the atoms held where r²SCAN left them after a search in PBEsol, and corrected for its size, with the 4f electrons of Pm held in the core, as many as Pm³⁺ has", "program": "VASP 6.6.1, with our DFT code for the band gap and the permittivities, and pydefect 0.10.1 for the correction", "known_error": "This sort of defect wasn't checked systematically, but donors' levels deeper than 0.1 eV were 0.3 eV from measured ones on average, and anion vacancies' 0.5 eV; any level at which the 4f shell of Pm gains or loses an electron is missing, and so is any charge that needs one."}, "notes": ["Charges from +2 to −2 were calculated, in a supercell of 56 atoms whose images lie 10.4 Å apart. There, at one mean-value k-point, away from Γ, VASP relaxed 14 defect structures with PBEsol, and then, with r²SCAN, the best at each charge that the defect held. A relaxation stops, often at its first step in the second functional, once it is predicted to gain under 4 meV more in the first or 8 meV in the second, and that gain is counted. One that runs out of steps may have up to 50 meV left. The size correction (after Kumagai and Oba) uses a static permittivity of 8.3 to 10.5 by axis.", "An electron that might trap itself beside it wasn't sought.", "The remaining notes are on the crystal's structure and ground state.", "The gap in r²SCAN is typically 20 to 30% too narrow, by our tests."], "caution": "Some of these results are doubtful; see the notes after them.", "values": {"stable_charges": null, "transition_levels": null}, "structure": {"cell": {"a": 8.506, "c": 5.957}, "sites": [["Mg", "4d", 0, 0.5, 0.25], ["Sb", "8h", 0.1651, 0.1751, 0], ["O", "8g", 0.1773, 0.6773, 0.25], ["O", "8h", 0.1341, 0.4002, 0]], "relaxed_in": "r²SCAN", "starting_structure": "a calculated one from the Materials Project"}, "ground_state": {"method": "r²SCAN", "program": "our DFT code", "energy_above_hull_meV_per_atom": 0, "magnetic_order": "none"}, "notes_on_the_results": {"notes": ["VASP then ran HSE06 on four of the defect's structures and on the perfect cell, with the atoms held. Those are the states that were stable in r²SCAN or might become so, and the hybrid hasn't tested any other charge. The valence-band top is the perfect cell's highest level, moved by r²SCAN's step from its k-point to the true top, and the gap of 3.4 eV is HSE06's by our DFT code. These values leave out spin–orbit coupling, which narrows the ground state's gap by 0.02 eV.", "Its levels in HSE06 aren't settled, since the study in r²SCAN, with self-interaction taken out, traps a hole on it, and the hybrid binds it less than that study does, and by under 0.6 eV if at all, on a structure from that study.", "Counting from the valence-band top, the study from r²SCAN's energies, in the same gap, has (+1/0) at 0.61 eV. That study's energy at a charge of +1 isn't plain r²SCAN's, whose self-interaction tends to spread a carrier. The trapped hole's energy is taken from its orbital, as calculated in the same structure without that carrier. Not all of that study's levels are settled.", "These further numbers aren't settled. By HSE06's own states, at +1, 0, −1 and −2, (+1/0) lies 0.28 eV above the valence-band top."]}, "run_times": {"this_property": ["Our DFT code, r²SCAN single point (28 atoms, 24 k-points): 15 s on 4 vCPUs (Intel Xeon Platinum 8175M).", "Our DFT code, HSE06 single point (28 atoms, 36 k-points): 1.9 min on 16 vCPUs (AMD EPYC).", "Our DFT code, r²SCAN single point with band energies (28 atoms, 54 k-points, bands at 4 k-points): 14 s on 4 vCPUs (Intel Xeon 6975P-C).", "Our DFT code, r²SCAN DFPT Γ-point phonons, permittivity and Born charges with their ground state (28 atoms, 54 k-points, further k-points of its own for the field's response): 5.7 min on 4 vCPUs (AMD EPYC 9R45).", "pydefect, finite-size charge corrections, 23 runs: 2 to 4 s each on 4 vCPUs, summing to 56 s.", "Its runs, timed or not, include those on the perfect crystal, and the semilocal search for the defect's structures."]}}